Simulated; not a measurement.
{"formula": "LaCeAg2O2Te2", "space_group": "P4mm", "property": "refractive index and optical absorption", "method": {"name": "r²SCAN by independent particles, moved to HSE06's gap, without excitons, local fields, phonons or spin–orbit coupling", "program": "dft", "known_error": "We have no test on magnets, and in our tests on 54 other crystals with direct gaps over 1.2 eV, it missed the refractive index measured below the gap by 3% on average."}, "notes": ["Spin–orbit coupling, which is left out, splits a partly filled f shell, and may change the gap and this spectrum markedly.", "The onsets share the error of HSE06's gap. We have no test on such magnets, and in our tests on 44 magnetic insulators of 3d metals HSE06 missed the measured gap by 0.7 eV on average.", "The remaining notes are on the crystal's structure and ground state.", "r²SCAN leaves the 4f electron of trivalent Ce at the Fermi level, which can make an insulator a metal. A partly filled 4f shell has several states in r²SCAN, and a calculation can end in one that is up to 0.1 eV per atom above the lowest.", "With spin–orbit coupling a gap in r²SCAN is usually too narrow, so it needn't be nearer the real one than the gap without.", "r²SCAN can choose the wrong magnetic order, or give one to a crystal that really has none."], "caution": "Some of these results are doubtful; see the notes after them.", "values": {"refractive_index_at_long_wavelengths": 2.54, "electronic_permittivity": 6.47, "refractive_index_at_589_nm": 2.69, "refractive_index_at_589_nm_by_polarisation": {"across c": 2.67, "along c": 2.72}, "birefringence_at_long_wavelengths": 0.059, "birefringence_at_589_nm": 0.073, "abbe_number": null, "onset_of_direct_absorption_at_1_per_μm_eV": 2.51, "onset_above_band_gap_eV": 0.14, "onset_of_direct_absorption_at_10_per_μm_eV": 3.97, "direct_absorption_at_589_nm_per_μm": 0, "efficiency_of_an_ideal_solar_cell_0.5_μm_thick_by_direct_absorption_percent": 7.7}, "structure": {"cell": {"a": 4.218, "c": 9.97}, "sites": [["Ag", "2c", 0.5, 0, 0], ["La", "1a", 0, 0, 0.3856], ["Ce", "1b", 0.5, 0.5, 0.6163], ["O", "2c", 0.5, 0, 0.503], ["Te", "1a", 0, 0, 0.8011], ["Te", "1b", 0.5, 0.5, 0.1998]], "relaxed_in": "r²SCAN", "starting_structure": "a calculated one from the Open Quantum Materials Database"}, "ground_state": {"method": "r²SCAN", "program": "dft", "energy_above_hull_meV_per_atom": 1, "magnetic_order": "antiferromagnetic", "kind_of_order_is_decided_in_this_method": false}, "notes_on_the_results": {"notes": ["Every transition is moved up by 1.50 eV, which makes the least direct gap 2.37 eV, as in HSE06. That is also its band gap.", "The transition across r²SCAN's least direct gap is forbidden or nearly so: its Kane energy 2|p|²/m is under 0.01 eV. The first transition at that point whose mean Kane energy is 1 eV or more lies 1.14 eV higher.", "Some polarisation reaches 1 per μm at 2.49 eV, but from 2.63 to 2.86 eV none does, and only at 3.13 eV do they all. By axis, it is first reached at 2.50 eV across c and 2.87 eV along c. In between, the strongest absorption falls back to 0.17 per μm, at 2.73 eV.", "Up to 9 eV, the mean ε₂, smoothed by 0.1 eV, has a peak of 13 at 5.2 eV.", "The mean index rises by 0.1133 from 656 to 486 nm, for an Abbe number of 14.9, which doesn't count, since the crystal absorbs at or near those wavelengths.", "Sunlight (AM1.5G) offers 7.9 mA/cm² above the band gap of 2.37 eV, of which a film 500 nm thick on a mirror, with no reflection at its front, absorbs 4.1. With only the radiative loss of a perfect absorber with that gap, a film's efficiency would be 7.7%. That is as uncertain as the absorption near the edge.", "The shift exceeds the gap that it corrects, so the strength of the absorption near the edge is uncertain. Where that absorption is strong, the index is uncertain too, even at long wavelengths. In a magnet one shift for all transitions is crude, and those within an ion's own shell, which colour many such crystals, are missing. Its magnetic order, with its orbitals, has less symmetry than the given structure, and so adds to any difference between polarisations. Domains, or warmth, would average that part out. If p, d or f levels of Te form a band edge, spin–orbit coupling mixes them, which can brighten a weak or forbidden transition, though not one that parity forbids, and can shrink the spread between polarisations. r²SCAN misplaces the f levels of La and Ce, so the transitions from or to them are unreliable.", "The order of its spins splits polarisations that the given structure makes alike, so the spread of the onsets is unsure, and the birefringence may owe something to that order.", "A weaker band lies below the main absorption, and the onset at 1 per μm may be either's.", "The remaining notes are on the crystal's structure and ground state.", "The magnetic order is undecided, since the states that were compared may fill their orbitals differently.", "Beside the open 4f shell of trivalent Ce, the gap in r²SCAN usually opens at the 4f levels, and one of this size was typically a third of HSE06's in our tests."]}, "run_times": {"this_property": ["HSE06 single point with band energies (16 atoms, 45 k-points, bands at 10 k-points, spin-polarised): 18 min on 16 vCPUs (AMD EPYC).", "r²SCAN single point with independent-particle optics, 2 runs (16 atoms, 120 k-points, spin-polarised): 69 s (1 k-point for the optics, 72 empty bands) and 10 min (115 empty bands, k·p interpolation between the k-points) on 16 vCPUs.", "Together these used 7.9 vCPU-hours."]}}